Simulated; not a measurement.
{"formula": "Ba2RhN", "space_group": "P4/mmm", "property": "a calculation that gave no result", "of": {"calculation": "the spins' linear response", "settings": {"transition": "Curie", "functional": "r2SCAN"}}, "method": {"name": "the spins' linear response, for the crystal as relaxed in r²SCAN+rVV10", "program": "dft"}, "caution": "The crystal's structure or ground state is in some doubt; see the notes after the results.", "structure": {"cell": {"a": 5.654, "c": 3.792}, "sites": [["Ba", "2e", 0, 0.5, 0.5], ["Rh", "1a", 0, 0, 0], ["N", "1b", 0, 0, 0.5]], "relaxed_in": "r²SCAN+rVV10", "starting_structure": "a calculated one from the Alexandria database"}, "ground_state": {"method": "r²SCAN+rVV10", "program": "dft", "energy_above_hull_meV_per_atom": 5, "magnetic_order": "ferromagnetic", "kind_of_order_is_decided_in_this_method": false}, "notes_on_the_results": {"notes": ["The calculation in r²SCAN gave no ordering temperature. In this calculation the order doesn't hold, since some of its spins turn over or die, so there are no values.", "The remaining notes are on the crystal's structure and ground state.", "The magnetic order is undecided, since no order with opposed spins was tried. DFT often gives a metal weak moments that the real one lacks, so this one's may not be real."]}, "run_times": {"this_calculation": ["r²SCAN single point (4 atoms, 175 k-points, spin-polarised, light settings): 10 s on 4 vCPUs (AMD EPYC)."]}}